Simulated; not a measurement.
{"formula": "VW5Al2", "space_group": "P-4m2", "property": "optical response and colour of a metal", "method": {"name": "r²SCAN", "program": "dft", "known_error": "In our tests on 21 metals, its reflectance near 633 nm missed the measured one by 4 percentage points in the median, but by 19 to 28 in copper, TiN and AuAl₂, and in an earlier test by 38 in VN."}, "notes": ["The spectrum is that of independent particles, without local fields or spin–orbit coupling. The free electrons' damping isn't calculated, but taken as 0.1 eV. The transitions between bands are smeared by 0.1 eV, and their lifetimes, which would smooth peaks and dips, are left out.", "A reflectance is a flat surface's at normal incidence, and the colour is that of its mirror reflection in daylight. They and ε are means over polarisations. The film is free-standing and has that mean ε, and the sunlight is AM1.5G. The sphere is far smaller than the wavelength, and a value for a range is a mean over photon energy.", "The lowest plasmon is taken as the first energy at which ε₁ rises through zero with an ε₂ under 2, or under 5 if that zero is sharp. The strongest peak of energy loss can lie far higher. Over 8 eV ε₁ often grazes zero, so the plasmon can be many eV wide, and another zero could have counted. Its energy hasn't been tested against measurement."], "structure": {"cell": {"a": 4.97, "c": 4.877}, "sites": [["V", "1a", 0, 0, 0], ["W", "1d", 0, 0, 0.5], ["W", "4k", 0.2495, 0.5, 0.2526], ["Al", "2g", 0, 0.5, 0.7568]], "relaxed_in": "r²SCAN", "starting_structure": "a calculated one from the Open Quantum Materials Database"}, "values": {"unscreened_plasma_energy_of_free_electrons_eV": 3.51, "least_unscreened_plasma_energy_over_polarisations_eV": 3.45, "polarisation_of_plasmon_and_onset": "none, as they are those of the mean ε", "lowest_plasmon_eV": 22.29, "interband_onset_eV": null, "reflectance_percent": {"450 nm": 55, "550 nm": 57, "633 nm": 56, "650 nm": 57}, "permittivity_at_633_nm": {"ε1": 7.1, "ε2": 29}, "interband_ε2": {"0.5 eV": 54, "0.75 eV": 51, "1 eV": 43, "1.25 eV": 39, "1.5 eV": 39, "2 eV": 28, "3 eV": 24, "5 eV": 16}, "colour_CIELAB": {"L*": 80, "a*": -1, "b*": 1, "C*": 1}, "sunlight_absorbed_by_an_opaque_piece_percent": 41, "daylight_through_a_10_nm_film_percent": 15, "width_of_hyperbolic_range_eV": 0.0, "absorption_of_a_small_sphere_in_water_um2_per_um3": {"400 to 700 nm": 9.3, "700 to 1350 nm": 3.3}, "mean_interband_ε2_from_800_to_2500_nm": 45}, "ground_state": {"method": "r²SCAN", "program": "dft", "energy_above_hull_meV_per_atom": 0, "magnetic_order": "none"}, "notes_on_the_results": {"notes": ["The free electrons' plasma energy is 3.51 eV (3.5 across c and 3.4 along c). The mean ε₁ first rises through zero at 0.45 eV, but with an ε₂ of 65 that is too damped to count as a plasmon. The lowest zero that is sharp, or has little loss, is the plasmon at 22.29 eV.", "The mean ε₂ of the transitions between bands is already over 1 at 0.3 eV, the lowest energy that is looked at, so no onset is given. A clear window, in which it stays under 1 just above the plasmon, is looked for only where the plasmon lies under 5 eV.", "The absorption of a small sphere of it in water has no strong, clear peak between 0.5 and 5 eV, but rises to 34 μm² per μm³ by 5 eV. The sphere's plasmon needs ε₁ near −3.5 and a small ε₂.", "From 3.04 eV to 4.02 eV, ε₁ is negative for one polarisation and positive for another, and that is the widest of several such stretches. But to count as hyperbolic it has to be larger in size than ε₂ in both, and no such range is 0.05 eV wide. Within that stretch it comes nearest at 3.85 eV, where ε is −1.3 + 17i across c and 1.5 + 19i along c."]}, "run_times": {"this_property": ["r²SCAN single point with independent-particle optics (8 atoms, 490 k-points, 68 empty bands): 9.1 min on 4 vCPUs (AMD EPYC)."]}}